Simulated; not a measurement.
{"formula": "HC(NH2)2SnI3", "space_group": "Amm2", "property": "phonon spectrum", "method": {"name": "harmonic phonons by finite displacements in r²SCAN", "program": "Our DFT code for the forces and phonopy 4.13 for the interpolation, with our own scripts for the force constants and sums", "known_error": "In our tests of r²SCAN, 11 of 136 crystals with a measured structure had an imaginary mode, and in 7 crystals whose lowest mode was at 20i to 73i cm⁻¹, VASP's lay within 9 cm⁻¹ of it."}, "notes": ["The force constants are from frozen waves at 6 distinct wavevectors, on a superlattice that is at least 12 Å across.", "The LO–TO splitting is from Born charges and ε∞ found by perturbation theory in our DFT code with r²SCAN.", "The optical frequencies at Γ are without the shift of the longitudinal modes.", "The zone's boundary is listed only where a wave doubles the cell.", "The dispersion's lines are in the reciprocal axes of the conventional cell, and run from Γ up to the wave that doubles the primitive cell. A point with * is interpolated, which is least sure for the lowest branches, and can make a real mode imaginary. At ζ = 0 the longitudinal modes have their shift for that direction.", "A negative frequency is an imaginary one.", "Wavevectors q are in the reciprocal axes of the conventional cell.", "The values leave out spin–orbit coupling.", "The remaining notes are on the crystal's structure and ground state.", "With spin–orbit coupling a gap in r²SCAN is usually too narrow, so it needn't be nearer the real one than the gap without."], "caution": "Some of these results are doubtful; see the notes after them.", "structure": {"cell": {"a": 6.483, "b": 8.69, "c": 9.141}, "sites": [["Sn", "2a", 0, 0, 0], ["C", "2b", 0.5, 0, 0.475], ["N", "4c", 0.3226, 0, 0.5421], ["H", "2b", 0.5, 0, 0.3562], ["H", "4c", 0.1925, 0, 0.4817], ["H", "4c", 0.3104, 0, 0.6525], ["I", "2b", 0.5, 0, -0.015], ["I", "4d", 0, 0.2431, 0.2781]], "relaxed_in": "r²SCAN", "starting_structure": "a calculated one from the Materials Project"}, "values": {"has_imaginary_modes": true, "most_imaginary_frequency_cm-1": -153, "most_imaginary_at": "q = (0, 0, 1)", "highest_frequency_cm-1": 3633, "optical_frequencies_at_gamma_cm-1": [-147, -77, -38, -12, 31, 32, 41, 41, 47, 52, 58, 66, 80, 95, 110, 401, 460, 524, 558, 708, 1039, 1067, 1161, 1369, 1416, 1578, 1659, 1751, 3167, 3483, 3509, 3623, 3630], "highest_longitudinal_frequency_at_gamma_cm-1": 3633, "frequencies_at_zone_boundary_cm-1": {"q = (0, 0, 1)": [-153, -101, -74, -42, 31, 32, 38, 41, 44, 61, 64, 64, 75, 79, 88, 95, 122, 129, 392, 522, 529, 562, 697, 1040, 1068, 1161, 1369, 1418, 1576, 1664, 1753, 3167, 3483, 3510, 3623, 3633], "q = (0, 1/2, 1/2)": [-150, -75, -65, -35, 20, 27, 31, 33, 44, 44, 54, 55, 60, 78, 84, 94, 99, 135, 396, 514, 522, 561, 704, 1039, 1068, 1161, 1369, 1418, 1577, 1661, 1752, 3167, 3483, 3510, 3623, 3632], "q = (1/2, 0, 0)": [-116, -99, -29, 26, 28, 29, 44, 45, 45, 45, 56, 63, 72, 75, 81, 86, 90, 108, 417, 455, 520, 577, 692, 1055, 1066, 1141, 1371, 1415, 1589, 1647, 1769, 3167, 3490, 3508, 3624, 3631], "q = (1/2, 1/2, 1/2)": [-98, -85, -16, 16, 20, 37, 38, 48, 50, 64, 70, 73, 75, 78, 88, 95, 104, 126, 446, 449, 518, 571, 694, 1055, 1067, 1141, 1370, 1416, 1592, 1645, 1759, 3167, 3487, 3508, 3624, 3631], "q = (1/2, 0, 1)": [-95, -81, -15, -10, 30, 39, 43, 44, 66, 75, 77, 82, 82, 88, 93, 106, 126, 129, 440, 464, 519, 566, 695, 1053, 1067, 1142, 1370, 1415, 1596, 1645, 1755, 3167, 3486, 3508, 3624, 3632]}, "dispersion_cm-1": {"(ζ, 0, 0)": {"ζ = 0": [-147, -38, -15, 0, 0, 0, 31, 32, 41, 41, 44, 52, 58, 66, 67, 95, 104, 110, 401, 460, 524, 558, 708, 1039, 1067, 1161, 1370, 1416, 1578, 1659, 1759, 3167, 3485, 3509, 3624, 3630], "ζ = 1/4*": [-135, -66, -29, 15, 24, 32, 36, 40, 45, 45, 56, 57, 60, 68, 81, 90, 92, 105, 409, 458, 522, 567, 700, 1047, 1067, 1152, 1371, 1415, 1583, 1653, 1764, 3167, 3487, 3508, 3624, 3630], "ζ = 1/2": [-116, -99, -29, 26, 28, 29, 44, 45, 45, 45, 56, 63, 72, 75, 81, 86, 90, 108, 417, 455, 520, 577, 692, 1055, 1066, 1141, 1371, 1415, 1589, 1647, 1769, 3167, 3490, 3508, 3624, 3631]}, "(0, ζ, 0)": {"ζ = 0": [-147, -77, -12, 0, 0, 0, 28, 31, 39, 41, 41, 47, 52, 67, 80, 95, 95, 133, 401, 505, 524, 558, 708, 1039, 1067, 1161, 1369, 1416, 1578, 1659, 1751, 3167, 3483, 3509, 3623, 3630], "ζ = 1/2*": [-151, -75, -53, -31, 24, 27, 29, 41, 45, 49, 49, 54, 69, 78, 90, 93, 98, 128, 397, 516, 530, 560, 704, 1039, 1068, 1161, 1368, 1417, 1577, 1662, 1752, 3167, 3483, 3509, 3623, 3631], "ζ = 1": [-153, -101, -74, -42, 31, 32, 38, 41, 44, 61, 64, 64, 75, 79, 88, 95, 122, 129, 392, 522, 529, 562, 697, 1040, 1068, 1161, 1369, 1418, 1576, 1664, 1753, 3167, 3483, 3510, 3623, 3633]}, "(0, 0, ζ)": {"ζ = 0": [-147, -77, -38, -12, 0, 0, 0, 31, 32, 41, 41, 47, 53, 58, 80, 91, 110, 134, 401, 460, 524, 558, 708, 1039, 1067, 1161, 1369, 1416, 1578, 1660, 1751, 3167, 3483, 3509, 3623, 3633], "ζ = 1/2*": [-150, -84, -75, -38, 28, 30, 31, 33, 41, 47, 49, 51, 70, 79, 82, 90, 106, 130, 396, 497, 522, 561, 703, 1039, 1067, 1161, 1369, 1418, 1577, 1661, 1752, 3167, 3483, 3510, 3623, 3633], "ζ = 1": [-153, -101, -74, -42, 31, 32, 38, 41, 44, 61, 64, 64, 75, 79, 88, 95, 122, 129, 392, 522, 529, 562, 697, 1040, 1068, 1161, 1369, 1418, 1576, 1664, 1753, 3167, 3483, 3510, 3623, 3633]}}, "density_of_states": {"bin_width_cm-1": 200, "percent_of_modes": [40, 1, 10, 3, 0, 8, 3, 6, 6, 0, 0, 0, 0, 0, 0, 3, 0, 6, 6], "percent_imaginary": 9.7}, "mean_frequency_cm-1": null, "zero_point_energy_meV_per_atom": null, "vibrational_entropy_J_per_K_mol_atoms": null, "isochoric_heat_capacity_J_per_K_mol_atoms": null}, "ground_state": {"method": "r²SCAN", "program": "our DFT code", "energy_above_hull_meV_per_atom": 58, "magnetic_order": "none"}, "notes_on_the_results": {"notes": ["There are imaginary modes at 6 of the 6 wavevectors that were calculated. The lowest calculated mode is 153i cm⁻¹ at the zone-boundary point q = (0, 0, 1). It has 53% of its kinetic energy on N and 47% on H, and moves the atoms mostly along b. H moves furthest. So the crystal would distort at 0 K, unless zero-point motion prevents it. Heat can make such a structure stable, which harmonic phonons can't show.", "The sums over the modes don't count as values, since they need every mode to be real. With every imaginary mode, which is 9.7% of all, taken as a real one of the same size, the sums over the zone give a mean frequency of 898 cm⁻¹, a zero-point energy of 167.0 meV per atom, and at 298 K an entropy of 29.9 and a heat capacity of 14.8 J/(K·mol of atoms). The lowest gap in the spectrum runs from 136 to 392 cm⁻¹.", "The remaining notes are on the crystal's structure and ground state.", "At its size, the gap in r²SCAN is typically 20 to 40% too narrow, by our tests, and can be under half the real one."]}, "run_times": {"this_property": ["Our DFT code, r²SCAN single point (12 atoms, 256 k-points): 32 s on 4 vCPUs (AMD EPYC).", "Our DFT code, r²SCAN single point, 100 runs: from 13 s (12 atoms, 256 k-points) to 36 s (24 atoms, 128 k-points) on 16 vCPUs (AMD EPYC), summing to 43 min.", "Our DFT code, r²SCAN DFPT permittivity and Born charges with their ground state (12 atoms, 96 k-points, 10×10×10 k-mesh for the density and further k-points of its own for the field's response): 3.5 min on 16 vCPUs (AMD EPYC).", "phonopy, phonon spectrum and thermal properties from given force constants (12 atoms): 3 s on 4 vCPUs (AMD EPYC).", "phonopy, phonon density of states from given force constants (12 atoms): 2 s on 4 vCPUs (AMD EPYC).", "phonopy, phonon dispersion from given force constants (12 atoms): 2 s on 4 vCPUs (AMD EPYC).", "Together these used 12 vCPU-hours."]}}